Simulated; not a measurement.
{"material": "amorphous SiO₂/largely crystalline HfO₂ with an oxide layer of 75% Y and 25% B", "family": "dipole layers between amorphous silica and largely crystalline hafnia", "design": {"dopant": "Y", "codopant": "B", "share": 25}, "added_cations_1e14_per_cm2": {"B": 1.81, "Y": 5.44}, "method": "Learned potentials made this structure. NEP89 quenched the two films, and PET-MAD relaxed them, and then, with every mass set to 25 u, melted the middle of the stack at 5000 K, held it at 3200 K for 4.5 ps, cooled it to 1400 K in 9 ps and then to 100 K, and relaxed it. r²SCAN at 500 eV (PAW, Γ point, dipole correction) then relaxed it for up to 12 steps, towards 0.12 eV/Å. Atoms tagged 0 stayed where the potentials put them, and those tagged 2 moved as one body. The undoped stacks' and crystalline oxides' values were calculated beforehand in the DFT code, with the same PAW files. A threshold shift is the vacuum step of a blank, which is the same stack with a layer of HfO₂, less this stack's.", "check_against_measurements": "This method missed its check: for six elements, differences between mean shifts were 0.32 V off, where 0.25 was allowed and predicting no change gives 0.44. That supports a large change's direction, and not its size. The other quantities are unchecked. No measured shift was compared for B. Measured with Y alone, in other stacks: −0.14 V for 0.1 nm of its oxide, and −0.22 V for 0.7 nm (Zheng et al., IEEE Transactions on Electron Devices, 2022).", "limits": "There is no silicon channel, gate metal or fixed charge, and the layer was put at the interface by hand. The potentials have no explicit long-range electrostatics. PET-MAD's energies favour large dipoles more than r²SCAN's do, so it probably exaggerates differences between layers. The slab's free faces can set its gap. The melt's height is fixed by an assumed volume for each oxide, which the added thickness mostly repeats.", "note": "This is one small glass. Its step scatters from glass to glass by 0.6 to 1.2 V, depending on the layer, so only the mean of many is a prediction. A state's shares are as the DFT code divides it among the atoms, and another division would give other shares.", "zero_of_the_shifts": "The blank only adds HfO₂ to HfO₂, which should shift nothing, yet its vacuum step lies 0.26 ± 0.05 V from that of the stack with no layer, for an unknown cause. So the zero of these shifts is unsure by about that much, and those from the blank were mostly more negative than the measured ones.", "threshold_shift_of_all_cells_V": {"mean": -0.289, "standard_error": 0.069, "cells": 127, "mean_from_the_stack_with_no_layer": -0.021}, "r2SCAN": {"vacuum_step_hafnia_less_silica_eV": -1.478, "slab_gap_eV": 4.239, "highest_filled_state_shares": {"O": 0.95, "Si": 0.03, "Hf": 0.0, "Y": 0.03, "B": 0.0}, "lowest_empty_state_shares": {"O": 0.43, "Si": 0.02, "Hf": 0.47, "Y": 0.07, "B": 0.01}, "threshold_shift_V": -0.14, "largest_force_left_eV_per_angstrom": 0.08, "dopants": {"B": {"effective_coordination_number": 2.97, "oxygen_bond_angstrom": 1.367, "share_of_its_oxygens_on_Si": 0.5, "share_of_its_oxygens_on_Hf": 0.5}, "Y": {"effective_coordination_number": 5.43, "oxygen_bond_angstrom": 2.246, "share_of_its_oxygens_on_Si": 0.46, "share_of_its_oxygens_on_Hf": 0.57}}, "Si_O_Si_bridges": 41, "oxygens_on_one_Si": 14, "O_O_bonds": 0}, "structure_from_the_learned_potentials": {"cell_angstrom": [10.5, 10.5, 29.0], "elements": "O O O O O O Si Si O Si Si O Si Si O O O Si O O O O O Si O Si O O O O O O Si O O Si Si Si O Si O O O O Si O O O Si O O Si Si Si O Si O O O Si O Si O O O Si O O O Si O O O Hf O Hf O O Hf O O O O O Hf Hf O O O O O O Hf O Hf O O O O Hf O O O O O O Hf Hf Hf Hf O O Hf O O O Hf Hf O O O Hf O O O Hf Hf Hf O Hf O O O Hf Hf O O Hf O O O O O Hf O Y B O O Y O B O O O O Y Y Y O O Y O O", "tags": "01001011010111000000111110000110010111011001010100001110001000111111111121122112221212221211211211112221111212112222212221212222212112111211211111111111111111111111", "positions_angstrom": [[6.141, 8.973, 7.358], [0.272, 1.979, 12.164], [9.391, 1.949, 9.118], [10.166, 5.298, 6.312], [1.104, 7.999, 10.076], [6.963, 2.756, 8.471], [8.367, 3.223, 9.277], [0.927, 0.681, 12.898], [1.742, 6.793, 5.54], [5.143, 8.88, 10.28], [8.683, 5.002, 6.918], [10.436, 7.158, 12.206], [10.153, 3.414, 11.546], [3.836, 8.104, 13.035], [5.403, 3.307, 6.513], [3.148, 7.397, 7.717], [1.824, 9.548, 8.041], [3.17, 6.574, 6.312], [3.683, 3.306, 8.491], [4.172, 9.455, 9.107], [3.087, 4.291, 12.968], [10.009, 4.49, 12.777], [1.076, 7.924, 17.903], [5.48, 5.929, 9.899], [7.594, 8.711, 12.708], [0.199, 6.823, 6.062], [8.494, 9.266, 6.634], [4.538, 7.1, 5.584], [6.724, 8.22, 5.063], [4.633, 6.848, 13.703], [4.97, 1.28, 14.616], [7.877, 6.436, 6.697], [0.592, 8.653, 8.628], [4.052, 5.566, 10.67], [10.077, 9.801, 9.112], [9.018, 0.408, 9.588], [1.056, 8.238, 11.699], [7.344, 10.195, 12.001], [7.638, 0.006, 8.872], [10.269, 5.977, 13.297], [4.265, 8.445, 11.539], [3.407, 5.007, 6.564], [8.854, 4.558, 8.492], [2.248, 7.852, 12.746], [5.357, 8.448, 6.001], [0.753, 3.937, 10.515], [4.016, 9.436, 6.343], [0.139, 0.468, 14.342], [8.147, 7.855, 5.852], [7.968, 3.675, 6.233], [6.979, 1.038, 6.525], [7.304, 10.127, 7.346], [3.633, 0.363, 14.474], [8.125, 8.044, 14.073], [7.07, 0.77, 13.173], [4.506, 4.257, 7.479], [0.11, 7.644, 7.464], [5.345, 5.358, 8.393], [6.138, 9.988, 10.94], [3.329, 9.028, 7.792], [9.567, 7.525, 5.084], [6.842, 2.643, 6.861], [8.633, 3.39, 10.895], [6.228, 3.332, 13.615], [2.509, 0.862, 13.318], [6.462, 1.883, 14.23], [6.507, 5.247, 10.922], [2.897, 0.294, 15.915], [7.042, 7.733, 15.225], [2.292, 4.462, 14.365], [0.751, 9.824, 12.006], [8.652, 0.212, 11.169], [10.234, 3.657, 23.935], [1.637, 6.488, 16.434], [10.194, 7.925, 20.032], [10.232, 10.348, 22.41], [4.982, 9.23, 22.123], [6.636, 5.391, 20.169], [4.956, 6.818, 19.773], [4.982, 6.508, 21.923], [4.983, 3.978, 22.113], [6.73, 3.658, 23.933], [1.605, 2.899, 18.118], [8.482, 9.233, 22.117], [4.937, 1.432, 19.8], [6.732, 5.096, 22.404], [10.235, 6.464, 23.875], [10.23, 1.214, 23.887], [6.684, 2.669, 20.049], [1.481, 9.228, 22.118], [10.368, 5.355, 20.116], [3.206, 5.404, 20.326], [1.481, 7.756, 23.507], [3.2, 0.182, 20.22], [3.248, 4.043, 18.776], [8.483, 3.983, 22.121], [8.445, 7.912, 18.089], [6.766, 7.908, 20.12], [6.594, 5.108, 16.572], [6.749, 9.315, 18.678], [4.99, 1.257, 21.926], [8.482, 6.51, 21.921], [3.229, 8.904, 23.937], [6.695, 0.109, 20.31], [3.214, 7.897, 19.653], [10.214, 10.109, 16.45], [6.494, 4.139, 18.437], [1.482, 2.509, 23.512], [8.491, 6.68, 19.827], [4.982, 7.757, 23.51], [1.754, 5.455, 18.224], [8.424, 10.498, 18.416], [10.234, 5.094, 22.404], [3.233, 6.461, 23.879], [1.487, 6.505, 21.921], [10.23, 8.905, 23.934], [3.232, 10.342, 22.409], [10.182, 9.399, 18.521], [6.732, 6.464, 23.878], [6.733, 8.906, 23.936], [8.483, 1.262, 21.926], [1.48, 1.439, 19.835], [1.484, 3.976, 22.117], [8.468, 5.109, 18.441], [3.234, 3.655, 23.934], [3.233, 5.094, 22.404], [8.481, 7.76, 23.506], [4.984, 2.51, 23.508], [3.235, 1.213, 23.878], [8.336, 1.534, 19.777], [1.478, 1.256, 21.929], [10.33, 5.522, 16.639], [5.385, 7.947, 17.934], [6.732, 10.348, 22.411], [10.369, 4.195, 18.28], [10.269, 0.118, 20.263], [4.733, 5.44, 18.288], [8.483, 2.51, 23.512], [5.154, 0.057, 18.291], [10.045, 2.622, 19.607], [6.737, 1.215, 23.886], [1.37, 0.176, 18.261], [3.17, 2.665, 20.194], [1.474, 6.852, 19.805], [8.908, 6.526, 14.09], [5.016, 6.661, 16.045], [8.278, 2.395, 16.585], [3.112, 5.194, 15.641], [7.586, 1.966, 15.462], [2.818, 3.861, 10.357], [9.614, 2.758, 16.659], [10.027, 9.982, 15.139], [5.834, 7.52, 9.757], [4.103, 9.378, 14.001], [1.106, 5.809, 14.298], [1.602, 3.162, 14.946], [5.259, 4.957, 12.653], [3.275, 9.392, 17.863], [1.072, 1.568, 16.283], [9.371, 8.943, 14.58], [4.827, 2.886, 18.264], [8.344, 6.302, 16.466], [7.634, 2.5, 17.803], [3.144, 7.783, 16.321]]}, "structure_after_r2SCAN": {"cell_angstrom": [10.5, 10.5, 29.0], "elements": "O O O O O O Si Si O Si Si O Si Si O O O Si O O O O O Si O Si O O O O O O Si O O Si Si Si O Si O O O O Si O O O Si O O Si Si Si O Si O O O Si O Si O O O Si O O O Si O O O Hf O Hf O O Hf O O O O O Hf Hf O O O O O O Hf O Hf O O O O Hf O O O O O O Hf Hf Hf Hf O O Hf O O O Hf Hf O O O Hf O O O Hf Hf Hf O Hf O O O Hf Hf O O Hf O O O O O Hf O Y B O O Y O B O O O O Y Y Y O O Y O O", "tags": "01001011010111000000111110000110010111011001010100001110001000111111111121122112221212221211211211112221111212112222212221212222212112111211211111111111111111111111", "positions_angstrom": [[6.141, 8.973, 7.358], [0.109, 1.944, 11.974], [9.391, 1.949, 9.118], [10.166, 5.298, 6.312], [1.067, 7.917, 10.012], [6.963, 2.756, 8.471], [8.346, 3.212, 9.24], [0.677, 0.626, 12.71], [1.742, 6.793, 5.54], [5.076, 8.875, 10.296], [8.683, 5.002, 6.918], [10.187, 7.101, 12.019], [10.006, 3.402, 11.458], [3.585, 8.116, 12.982], [5.403, 3.307, 6.513], [3.148, 7.397, 7.717], [1.824, 9.548, 8.041], [3.17, 6.574, 6.312], [3.683, 3.306, 8.491], [4.172, 9.455, 9.107], [2.828, 4.376, 12.919], [9.775, 4.424, 12.706], [0.399, 8.05, 17.626], [5.403, 5.916, 9.912], [7.5, 8.718, 12.451], [0.199, 6.823, 6.062], [8.494, 9.266, 6.634], [4.538, 7.1, 5.584], [6.724, 8.22, 5.063], [4.328, 6.849, 13.658], [4.635, 1.222, 14.464], [7.877, 6.436, 6.697], [0.592, 8.653, 8.628], [3.94, 5.55, 10.616], [10.077, 9.801, 9.112], [9.014, 0.413, 9.578], [0.85, 8.167, 11.602], [7.227, 10.232, 11.878], [7.638, 0.006, 8.872], [9.93, 5.95, 13.121], [4.175, 8.531, 11.569], [3.407, 5.007, 6.564], [8.854, 4.558, 8.492], [2.038, 7.79, 12.623], [5.357, 8.448, 6.001], [0.611, 3.991, 10.469], [4.016, 9.436, 6.343], [-0.198, 0.444, 14.1], [8.147, 7.855, 5.852], [7.968, 3.675, 6.233], [6.979, 1.038, 6.525], [7.304, 10.127, 7.346], [3.267, 0.367, 14.364], [7.902, 8.047, 13.842], [6.836, 0.689, 13.102], [4.506, 4.257, 7.479], [0.11, 7.644, 7.464], [5.345, 5.358, 8.393], [6.036, 10.065, 10.815], [3.329, 9.028, 7.792], [9.567, 7.525, 5.084], [6.842, 2.643, 6.861], [8.481, 3.371, 10.846], [5.904, 3.216, 13.381], [2.242, 0.823, 13.133], [6.119, 1.807, 14.066], [6.382, 5.272, 10.997], [2.425, 0.418, 15.742], [6.751, 7.902, 14.945], [1.928, 4.521, 14.25], [0.527, 9.749, 11.858], [8.571, 0.284, 11.146], [9.582, 3.862, 23.648], [1.048, 6.607, 16.204], [9.55, 8.117, 19.778], [9.58, 10.552, 22.123], [4.33, 9.434, 21.835], [6.003, 5.582, 19.888], [4.324, 7.001, 19.514], [4.33, 6.712, 21.636], [4.331, 4.182, 21.826], [6.078, 3.863, 23.646], [0.998, 3.049, 17.857], [7.83, 9.437, 21.83], [4.309, 1.616, 19.514], [6.08, 5.301, 22.116], [9.583, 6.668, 23.588], [9.578, 1.419, 23.6], [6.057, 2.856, 19.784], [0.829, 9.432, 21.831], [9.727, 5.549, 19.852], [2.588, 5.574, 20.039], [0.829, 7.96, 23.22], [2.566, 0.358, 19.934], [2.641, 4.213, 18.479], [7.831, 4.187, 21.834], [7.812, 8.064, 17.822], [6.131, 8.104, 19.858], [6.014, 5.218, 16.282], [6.127, 9.498, 18.406], [4.338, 1.461, 21.639], [7.83, 6.715, 21.633], [2.577, 9.108, 23.65], [6.068, 0.302, 20.023], [2.569, 8.058, 19.386], [9.593, 10.27, 16.19], [5.891, 4.3, 18.183], [0.83, 2.713, 23.224], [7.855, 6.866, 19.551], [4.33, 7.961, 23.223], [1.116, 5.603, 17.996], [7.797, 10.669, 18.129], [9.582, 5.299, 22.117], [2.581, 6.666, 23.592], [0.835, 6.709, 21.634], [9.578, 9.11, 23.647], [2.58, 10.546, 22.122], [9.544, 9.56, 18.249], [6.08, 6.669, 23.591], [6.081, 9.11, 23.648], [7.831, 1.467, 21.639], [0.851, 1.616, 19.552], [0.832, 4.18, 21.83], [7.856, 5.27, 18.191], [2.582, 3.86, 23.647], [2.581, 5.298, 22.117], [7.829, 7.965, 23.218], [4.332, 2.715, 23.221], [2.583, 1.418, 23.591], [7.716, 1.706, 19.503], [0.826, 1.46, 21.642], [9.746, 5.608, 16.362], [4.751, 8.134, 17.692], [6.08, 10.552, 22.124], [9.767, 4.348, 18.038], [9.619, 0.308, 19.976], [4.143, 5.62, 18.022], [7.831, 2.714, 23.225], [4.532, 0.234, 18.025], [9.433, 2.8, 19.371], [6.085, 1.42, 23.599], [0.749, 0.326, 17.996], [2.55, 2.845, 19.9], [0.822, 7.028, 19.537], [8.52, 6.474, 13.821], [4.418, 6.773, 15.925], [7.787, 2.48, 16.404], [2.61, 5.242, 15.603], [7.166, 1.921, 15.324], [2.679, 3.861, 10.293], [9.103, 2.874, 16.464], [9.67, 9.978, 14.897], [5.75, 7.507, 9.8], [3.728, 9.339, 14.032], [0.744, 5.862, 14.142], [1.192, 3.204, 14.719], [5.044, 4.977, 12.647], [2.666, 9.542, 17.638], [0.536, 1.678, 16.047], [9.268, 8.78, 14.381], [4.227, 3.057, 17.982], [7.784, 6.399, 16.21], [7.091, 2.682, 17.581], [2.528, 7.893, 16.116]]}, "run_times": ["melt and quench of 2 cells with the learned potential PET-MAD, 64 runs (164 atoms): 1,966 to 5,581 s each on 4 vCPUs (AMD EPYC, Intel Xeon).", "r²SCAN relaxation, 127 runs (164 atoms): 121 to 955 s each on 16 vCPUs (AMD EPYC, Intel Xeon).", "HSE06 single point, 4 runs (164 atoms): 541 to 671 s each on 16 vCPUs (AMD EPYC)."]}